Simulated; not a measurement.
{"formula": "CuGaTeS", "space_group": "Cc", "property": "point defect", "of": {"defect": "S vacancy"}, "method": {"name": "DD-RSH-CAM supercell at one k-point, with the atoms held where r²SCAN left them after a search in PBEsol, and corrected for its size", "program": "VASP 6.6.1, with our DFT code for the band gap and the permittivities, and pydefect 0.10.1 for the correction", "known_error": "Seven anion vacancies' levels were 0.2 eV from measured ones on average."}, "notes": ["Charges from +2 to −2 were calculated, in a supercell of 48 atoms whose images lie 10.6 Å apart. There, at one mean-value k-point, away from Γ, VASP relaxed 13 defect structures with PBEsol, and then, with r²SCAN, the best at each charge that the defect held. A relaxation stops, often at its first step in the second functional, once it is predicted to gain under 4 meV more in the first or 8 meV in the second, and that gain is counted. One that runs out of steps may have up to 50 meV left. The size correction (after Kumagai and Oba) uses a static permittivity of 11.8 to 12.9 by axis.", "The remaining notes are on the crystal's structure and ground state.", "r²SCAN puts Cu's and Ag's filled d levels too high, so such a compound's gap is typically 0.6 to 1.1 eV too narrow, and can close."], "caution": "Some of these results are doubtful; see the notes after them.", "structure": {"cell": {"a": 8.021, "b": 8.025, "c": 6.854, "beta": 124.91}, "sites": [["Cu", "4a", 0, 0.1517, 0], ["Ga", "4a", 0.0433, 0.3916, 0.4996], ["Te", "4a", 0.1456, 0.1189, 0.7502], ["S", "4a", 0.1524, 0.3752, 0.2495]], "relaxed_in": "r²SCAN", "starting_structure": "a calculated one from the Open Quantum Materials Database"}, "values": {"host_band_gap_eV": 1.99, "stable_charges": [2, 0, -1, -2], "transition_levels": [{"charges": "+2/0", "above_valence_band_eV": 0.27, "below_conduction_band_eV": 1.72}, {"charges": "0/-1", "above_valence_band_eV": 1.25, "below_conduction_band_eV": 0.74}, {"charges": "-1/-2", "above_valence_band_eV": 1.31, "below_conduction_band_eV": 0.68}]}, "ground_state": {"method": "r²SCAN", "program": "our DFT code", "energy_above_hull_meV_per_atom": 40, "magnetic_order": "none"}, "notes_on_the_results": {"notes": ["VASP then ran DD-RSH-CAM on five of the defect's structures and on the perfect cell, with the atoms held. Those are the states that were stable in r²SCAN or might become so, and the hybrid hasn't tested any other charge. The valence-band top is the perfect cell's highest level, moved by r²SCAN's step from its k-point to the true top, and the gap of 2.0 eV is DD-RSH-CAM's by our DFT code. These values leave out spin–orbit coupling, which narrows the ground state's gap by 0.03 eV. DD-RSH-CAM's share of exact exchange falls from 100% at short range to 10% at long range, which is the inverse of the crystal's electronic permittivity, and is half way between at 0.4 Å. In our tests DD-RSH-CAM gives Cu₂O its measured gap, but makes those of CuCl, CuBr and CuI 0.5 to 0.8 eV too wide.", "As the Fermi level rises through the gap, the defect's charge goes from +2 to 0, then −1, then −2. (+2/0) lies 0.27 eV above the valence-band top and 1.72 eV below the conduction-band bottom. It takes more than one electron at once (negative U), and there the charge +1 lies 1.15 eV higher. (0/−1) lies 1.25 eV above the valence-band top and 0.74 eV below the conduction-band bottom. (−1/−2) lies 1.31 eV above the valence-band top and 0.68 eV below the conduction-band bottom.", "Counting from the valence-band top, the study from r²SCAN's energies, in HSE06's gap of 1.6 eV, has (+2/0) at 0.09 eV; (0/−2) at 1.09 eV. That puts (+2/0) 1.53 eV and (0/−2) 0.54 eV below HSE06's conduction-band bottom.", "At a charge of +2, its 2 nearest Cu (at first 2.29 Å away) move about 0.8 Å outwards, and its 2 nearest Ga (at first 2.34 Å away) move about 0.65 Å outwards. At a charge of 0, its 2 nearest Cu (at first 2.29 Å away) move about 0.7 Å outwards, and its 2 nearest Ga (at first 2.34 Å away) move about 0.45 Å inwards. At a charge of −1, with one unpaired electron and 48% of the atoms' spin on two Ga and two Te, its 2 nearest Cu (at first 2.29 Å away) move about 0.2 Å inwards, and its 2 nearest Ga (at first 2.34 Å away) move about 0.55 Å inwards. At a charge of −2, its 2 nearest Cu (at first 2.29 Å away) move about 0.05 Å inwards, and its 2 nearest Ga (at first 2.34 Å away) move about 0.6 Å inwards.", "That near the valence-band top, and at so high a charge, (+2/0) may not lie in the gap at all, given the error of the correction for the cell's size. Not every starting structure settled in the search for a distortion that traps an electron at a charge of +2, so a lower state at a charge of +1 may have been missed.", "The charge −1 is stable by only 0.03 eV, which is within this method's error, so it may not be stable at all."]}, "run_times": {"this_property": ["Our DFT code, r²SCAN DFPT permittivity and Born charges with their ground state (8 atoms, 128 k-points, further k-points of its own for the field's response): 2.3 min on 16 vCPUs (AMD EPYC).", "Our DFT code, RPA@r²SCAN dielectric matrix at one q-point with its ground state (8 atoms, 4 k-points, 755 empty bands, 150 eV screening cutoff): 24 s on 16 vCPUs (AMD EPYC).", "Our DFT code, DD-RSH-CAM single point (8 atoms, 80 k-points): 91 s on 16 vCPUs (AMD EPYC).", "Our DFT code, DD-RSH-CAM's screened stand-in single point with band energies (8 atoms, 80 k-points, bands at 4 k-points): 1.9 min on 16 vCPUs (Intel Xeon).", "Our DFT code, r²SCAN single point (8 atoms, 60 k-points): 13 s on 4 vCPUs (AMD EPYC).", "Our DFT code, HSE06 single point with band energies (8 atoms, 80 k-points, bands at 4 k-points): 2.7 min on 16 vCPUs (AMD EPYC).", "Our DFT code, r²SCAN single point with band energies (8 atoms, 5×5×5 k-mesh, bands at 4 k-points): 18 s on 4 vCPUs (AMD EPYC).", "Our DFT code, r²SCAN DFPT Γ-point phonons, permittivity and Born charges with their ground state (8 atoms, 128 k-points, further k-points of its own for the field's response): 3.0 min on 16 vCPUs (AMD EPYC).", "pydefect, finite-size charge corrections, 26 runs: 2 to 4 s each on 4 vCPUs (AMD EPYC), summing to 75 s.", "Its runs, timed or not, include those on the perfect crystal, and the semilocal search for the defect's structures."]}}